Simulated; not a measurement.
{"material": "amorphous SiO₂/largely crystalline HfO₂ with an oxide layer of 75% P and 25% Al", "family": "dipole layers between amorphous silica and largely crystalline hafnia", "design": {"dopant": "P", "codopant": "Al", "share": 25}, "added_cations_1e14_per_cm2": {"Al": 1.81, "P": 5.44}, "method": "Learned potentials made this structure. NEP89 quenched the two films, and PET-MAD relaxed them, and then, with every mass set to 25 u, melted the middle of the stack at 5000 K, held it at 3200 K for 4.5 ps, cooled it to 1400 K in 9 ps and then to 100 K, and relaxed it. r²SCAN at 500 eV (PAW, Γ point, dipole correction) then relaxed it for up to 12 steps, towards 0.12 eV/Å. Atoms tagged 0 stayed where the potentials put them, and those tagged 2 moved as one body. The undoped stacks' and crystalline oxides' values were calculated beforehand in the DFT code, with the same PAW files. A threshold shift is the vacuum step of a blank, which is the same stack with a layer of HfO₂, less this stack's. In trials with P alone, no chain of bonds joined the silica to the hafnia in 3 of 16 cells. The shift of such a cell is that of two separate faces with the oxide between them, and not of a bonded gate stack.", "check_against_measurements": "This method missed its check: for six elements, differences between mean shifts were 0.32 V off, where 0.25 was allowed and predicting no change gives 0.44. That supports a large change's direction, and not its size. The other quantities are unchecked. Measured with Al alone, in other stacks: +40 mV for each 10¹⁴/cm² (Suarez-Segovia et al., IEEE Electron Device Letters), and +0.12 V for 0.56 nm of its oxide (Zheng et al., IEEE Transactions on Electron Devices, 2022). No measured shift was compared for P.", "limits": "There is no silicon channel, gate metal or fixed charge, and the layer was put at the interface by hand. The potentials have no explicit long-range electrostatics. PET-MAD's energies favour large dipoles more than r²SCAN's do, so it probably exaggerates differences between layers. The slab's free faces can set its gap. The melt's height is fixed by an assumed volume for each oxide, which the added thickness mostly repeats.", "note": "This is one small glass. Its step scatters from glass to glass by 0.6 to 1.2 V, depending on the layer, so only the mean of many is a prediction. A state's shares are as the DFT code divides it among the atoms, and another division would give other shares.", "zero_of_the_shifts": "The blank only adds HfO₂ to HfO₂, which should shift nothing, yet its vacuum step lies 0.26 ± 0.05 V from that of the stack with no layer, for an unknown cause. So the zero of these shifts is unsure by about that much, and those from the blank were mostly more negative than the measured ones.", "threshold_shift_of_all_cells_V": {"mean": -0.291, "standard_error": 0.093, "cells": 126, "mean_from_the_stack_with_no_layer": -0.027}, "r2SCAN": {"vacuum_step_hafnia_less_silica_eV": -0.646, "slab_gap_eV": 4.119, "highest_filled_state_shares": {"O": 0.93, "Si": 0.0, "Hf": 0.07, "Al": 0.0, "P": 0.0}, "lowest_empty_state_shares": {"O": 0.37, "Si": 0.0, "Hf": 0.62, "Al": 0.0, "P": 0.01}, "threshold_shift_V": -0.847, "largest_force_left_eV_per_angstrom": 0.159, "dopants": {"Al": {"effective_coordination_number": 3.93, "oxygen_bond_angstrom": 1.748, "share_of_its_oxygens_on_Si": 0.12, "share_of_its_oxygens_on_Hf": 0.38}, "P": {"effective_coordination_number": 3.91, "oxygen_bond_angstrom": 1.53, "share_of_its_oxygens_on_Si": 0.05, "share_of_its_oxygens_on_Hf": 0.64}}, "Si_O_Si_bridges": 48, "oxygens_on_one_Si": 1, "O_O_bonds": 0}, "HSE06_on_that_structure": {"vacuum_step_hafnia_less_silica_eV": -0.717, "slab_gap_eV": 5.215}, "structure_from_the_learned_potentials": {"cell_angstrom": [10.5, 10.5, 30.0], "elements": "O Si Si O O Si Si O O Si O O Si O O O O O Si O O O O O O O O O Si O O Si O O O Si Si O O O Si O O O Si O O Si O O Si Si Si O Si O O O O Si O O Si Si Si O Si Si O O O O Hf Hf O Hf Hf O O O Hf Hf O O O O O O O O O O Hf O O O Hf Hf Hf O O O O O O Hf O Hf O O O O O O O O O Hf Hf Hf O O O Hf O O O Hf O O Hf Hf Hf O O Hf O O Hf O O Hf O Hf O O O O O Al O O O P P O O O O O P P O O P O P O O Al", "tags": "10001011111010010011000010101010111011110000100001011100011010100010011012111211221212221212222112122111222112121122222121111112121121222211112211111111111111111111111111", "positions_angstrom": [[10.296, 0.082, 10.014], [2.773, 7.508, 6.125], [5.548, 6.995, 6.929], [3.584, 1.217, 7.87], [2.586, 1.438, 10.251], [3.217, 6.475, 8.635], [10.329, 5.053, 10.648], [2.876, 2.911, 12.309], [4.419, 10.1, 9.984], [4.628, 9.817, 11.593], [8.237, 2.538, 9.247], [2.497, 7.604, 7.724], [2.455, 1.369, 11.886], [8.548, 8.969, 5.967], [0.393, 4.509, 6.703], [10.32, 9.025, 12.179], [6.854, 7.806, 7.441], [10.115, 5.268, 9.066], [3.932, 1.061, 9.418], [4.448, 8.212, 11.942], [9.142, 8.653, 8.537], [6.147, 5.694, 6.167], [2.276, 0.732, 5.737], [8.913, 0.657, 7.504], [1.355, 4.543, 10.947], [10.33, 0.14, 5.36], [0.914, 1.0, 12.24], [8.212, 4.478, 7.411], [10.228, 0.046, 11.652], [4.796, 1.503, 5.587], [9.186, 4.036, 11.189], [2.027, 4.667, 6.657], [3.088, 6.744, 10.203], [8.759, 0.427, 12.166], [5.123, 2.102, 9.815], [0.05, 9.358, 8.957], [5.322, 3.697, 9.586], [3.486, 0.196, 12.345], [6.113, 10.273, 12.057], [1.886, 7.612, 12.288], [6.69, 4.342, 6.868], [7.545, 0.778, 5.243], [4.416, 7.71, 5.972], [2.776, 3.269, 6.247], [7.339, 0.627, 11.43], [5.593, 3.934, 8.01], [2.401, 5.958, 5.689], [9.656, 5.201, 7.519], [9.346, 6.672, 6.908], [7.184, 2.231, 11.638], [8.824, 0.057, 5.972], [2.861, 4.25, 11.421], [0.526, 7.813, 11.427], [0.835, 8.26, 9.885], [1.202, 10.078, 6.065], [2.55, 5.073, 8.145], [4.798, 6.534, 8.289], [10.155, 6.458, 11.424], [3.968, 4.301, 10.25], [6.364, 1.635, 6.0], [6.617, 4.324, 10.344], [6.475, 1.238, 7.583], [7.856, 3.307, 10.638], [3.366, 1.736, 6.354], [7.773, 1.135, 8.566], [0.888, 9.844, 7.655], [3.288, 7.115, 11.741], [8.456, 7.984, 7.233], [6.737, 3.186, 5.755], [3.44, 5.534, 12.469], [7.424, 0.202, 9.848], [1.851, 8.677, 5.471], [4.766, 3.698, 20.508], [4.574, 2.174, 24.331], [8.863, 9.531, 16.6], [9.775, 5.645, 19.05], [4.577, 9.02, 20.626], [2.822, 1.026, 24.755], [4.663, 5.228, 19.181], [9.056, 7.382, 15.46], [2.82, 10.091, 23.227], [6.326, 10.09, 23.226], [5.366, 0.044, 16.689], [4.573, 3.427, 22.749], [4.313, 9.921, 18.802], [6.325, 8.717, 24.696], [9.823, 8.716, 24.707], [8.084, 8.679, 22.744], [9.818, 5.099, 17.026], [2.821, 6.278, 24.756], [8.341, 6.953, 19.86], [4.573, 0.702, 22.94], [9.821, 4.836, 23.232], [8.073, 5.955, 22.936], [6.324, 1.025, 24.754], [6.349, 9.947, 21.149], [2.69, 5.906, 19.429], [4.573, 7.424, 24.328], [6.574, 6.256, 18.676], [1.065, 8.678, 22.744], [8.075, 3.429, 22.747], [9.838, 9.404, 21.07], [0.484, 5.182, 14.836], [6.415, 4.442, 21.154], [1.072, 0.706, 22.938], [2.82, 4.838, 23.234], [4.572, 5.952, 22.941], [0.753, 3.138, 20.532], [2.024, 1.933, 19.616], [6.324, 3.466, 24.702], [0.822, 6.766, 19.954], [8.075, 0.705, 22.936], [2.798, 9.926, 21.187], [9.737, 4.778, 21.106], [1.072, 3.427, 22.752], [2.819, 8.718, 24.696], [6.323, 6.277, 24.754], [8.075, 2.172, 24.329], [6.323, 4.839, 23.231], [1.495, 0.798, 18.13], [4.574, 8.677, 22.744], [2.554, 6.306, 17.178], [5.958, 7.724, 19.911], [8.314, 3.378, 20.558], [10.052, 0.855, 17.78], [5.744, 2.411, 19.322], [9.78, 3.428, 19.135], [8.074, 7.424, 24.327], [1.641, 2.562, 16.479], [9.819, 3.464, 24.705], [1.211, 8.662, 20.601], [5.899, 1.93, 17.392], [1.07, 7.425, 24.328], [2.818, 4.501, 20.961], [9.82, 6.273, 24.756], [9.823, 10.086, 23.229], [9.823, 1.021, 24.757], [1.07, 5.953, 22.94], [7.977, 8.758, 20.582], [7.762, 4.718, 18.96], [1.309, 9.574, 18.897], [1.226, 4.634, 16.578], [2.823, 3.467, 24.707], [1.072, 2.172, 24.334], [9.724, 2.046, 21.126], [7.41, 7.636, 17.366], [9.864, 7.538, 17.852], [4.051, 8.326, 16.858], [2.985, 4.132, 15.286], [3.874, 5.283, 14.29], [1.653, 8.308, 15.859], [8.201, 10.011, 18.97], [6.069, 5.52, 16.705], [4.153, 9.854, 17.292], [3.059, 2.581, 15.741], [2.888, 0.062, 16.86], [6.514, 3.188, 15.981], [3.167, 7.569, 20.354], [3.538, 6.846, 14.94], [1.319, 4.606, 18.692], [8.718, 0.154, 17.707], [6.511, 4.659, 15.532], [3.297, 1.669, 14.632], [7.752, 1.194, 17.205], [2.823, 7.497, 16.146], [7.881, 4.959, 14.927], [8.818, 7.954, 16.854], [5.521, 4.818, 14.348], [4.035, 2.584, 16.936], [9.409, 5.66, 15.37]]}, "structure_after_r2SCAN": {"cell_angstrom": [10.5, 10.5, 30.0], "elements": "O Si Si O O Si Si O O Si O O Si O O O O O Si O O O O O O O O O Si O O Si O O O Si Si O O O Si O O O Si O O Si O O Si Si Si O Si O O O O Si O O Si Si Si O Si Si O O O O Hf Hf O Hf Hf O O O Hf Hf O O O O O O O O O O Hf O O O Hf Hf Hf O O O O O O Hf O Hf O O O O O O O O O Hf Hf Hf O O O Hf O O O Hf O O Hf Hf Hf O O Hf O O Hf O O Hf O Hf O O O O O Al O O O P P O O O O O P P O O P O P O O Al", "tags": "10001011111010010011000010101010111011110000100001011100011010100010011012111211221212221212222112122111222112121122222121111112121121222211112211111111111111111111111111", "positions_angstrom": [[10.303, 0.082, 9.999], [2.773, 7.508, 6.125], [5.548, 6.995, 6.929], [3.584, 1.217, 7.87], [2.642, 1.42, 10.406], [3.217, 6.475, 8.635], [10.334, 5.028, 10.641], [3.017, 2.965, 12.272], [4.432, 10.075, 9.939], [4.673, 9.759, 11.536], [8.233, 2.536, 9.247], [2.497, 7.604, 7.724], [2.524, 1.35, 12.145], [8.548, 8.969, 5.967], [0.393, 4.509, 6.703], [10.319, 9.013, 12.152], [6.854, 7.806, 7.441], [10.115, 5.268, 9.066], [3.896, 1.059, 9.457], [4.505, 8.147, 11.866], [9.142, 8.653, 8.537], [6.147, 5.694, 6.167], [2.276, 0.732, 5.737], [8.913, 0.657, 7.504], [1.34, 4.45, 10.878], [10.33, 0.14, 5.36], [0.924, 0.985, 12.225], [8.212, 4.478, 7.411], [10.257, 0.046, 11.641], [4.796, 1.503, 5.587], [9.177, 4.034, 11.19], [2.027, 4.667, 6.657], [3.032, 6.745, 10.179], [8.784, 0.423, 12.152], [5.134, 2.079, 9.809], [0.05, 9.358, 8.957], [5.332, 3.664, 9.573], [3.576, 0.099, 12.358], [6.158, 10.21, 12.011], [1.922, 7.647, 12.27], [6.69, 4.342, 6.868], [7.545, 0.778, 5.243], [4.416, 7.71, 5.972], [2.776, 3.269, 6.247], [7.366, 0.599, 11.419], [5.593, 3.934, 8.01], [2.401, 5.958, 5.689], [9.656, 5.201, 7.519], [9.346, 6.672, 6.908], [7.186, 2.202, 11.636], [8.824, 0.057, 5.972], [2.864, 4.213, 11.293], [0.552, 7.811, 11.418], [0.835, 8.25, 9.869], [1.202, 10.078, 6.065], [2.55, 5.073, 8.145], [4.798, 6.534, 8.289], [10.217, 6.43, 11.429], [3.961, 4.308, 10.13], [6.364, 1.635, 6.0], [6.609, 4.3, 10.351], [6.475, 1.238, 7.583], [7.85, 3.291, 10.647], [3.366, 1.736, 6.354], [7.773, 1.135, 8.566], [0.888, 9.844, 7.655], [3.298, 7.103, 11.706], [8.456, 7.984, 7.233], [6.737, 3.186, 5.755], [3.41, 5.506, 12.328], [7.45, 0.187, 9.833], [1.851, 8.677, 5.471], [4.472, 3.453, 20.236], [4.343, 1.916, 24.071], [8.468, 9.304, 16.314], [9.52, 5.404, 18.79], [4.348, 8.799, 20.364], [2.592, 0.768, 24.495], [4.404, 5.012, 18.938], [8.589, 7.134, 15.213], [2.59, 9.834, 22.968], [6.095, 9.832, 22.966], [5.09, -0.271, 16.314], [4.343, 3.169, 22.49], [4.147, 9.713, 18.514], [6.095, 8.46, 24.436], [9.593, 8.458, 24.448], [7.854, 8.421, 22.485], [9.542, 4.863, 16.754], [2.59, 6.02, 24.497], [8.086, 6.694, 19.621], [4.343, 0.445, 22.68], [9.59, 4.579, 22.972], [7.842, 5.697, 22.677], [6.094, 0.767, 24.494], [6.128, 9.718, 20.874], [2.42, 5.682, 19.165], [4.342, 7.167, 24.068], [6.316, 5.993, 18.488], [0.834, 8.421, 22.485], [7.845, 3.171, 22.488], [9.607, 9.152, 20.85], [0.224, 5.076, 14.58], [6.168, 4.108, 20.873], [0.842, 0.448, 22.679], [2.589, 4.58, 22.975], [4.341, 5.694, 22.682], [0.526, 2.886, 20.274], [1.756, 1.708, 19.257], [6.094, 3.209, 24.442], [0.565, 6.548, 19.676], [7.845, 0.448, 22.676], [2.566, 9.697, 20.916], [9.529, 4.53, 20.844], [0.841, 3.17, 22.492], [2.588, 8.46, 24.436], [6.092, 6.019, 24.495], [7.845, 1.915, 24.07], [6.092, 4.581, 22.972], [1.191, 0.564, 17.804], [4.344, 8.419, 22.485], [2.279, 6.07, 16.893], [5.708, 7.447, 19.742], [8.106, 3.135, 20.319], [9.767, 0.638, 17.317], [5.179, 2.175, 18.905], [9.561, 3.183, 18.877], [7.844, 7.167, 24.068], [1.332, 2.343, 16.142], [9.588, 3.207, 24.446], [0.972, 8.444, 20.34], [5.545, 1.635, 17.044], [0.839, 7.168, 24.069], [2.548, 4.268, 20.691], [9.589, 6.015, 24.497], [9.593, 9.829, 22.97], [9.592, 0.764, 24.497], [0.84, 5.696, 22.681], [7.749, 8.504, 20.352], [7.533, 4.466, 18.739], [0.974, 9.392, 18.644], [0.937, 4.441, 16.297], [2.592, 3.21, 24.447], [0.842, 1.914, 24.074], [9.51, 1.787, 20.864], [7.038, 7.458, 17.192], [9.521, 7.307, 17.546], [3.769, 8.06, 16.678], [2.628, 3.902, 14.871], [3.704, 5.053, 14.076], [1.449, 8.071, 15.51], [8.15, 9.712, 18.751], [5.933, 5.209, 16.479], [3.905, 9.596, 17.021], [2.619, 2.356, 15.241], [2.634, -0.188, 16.604], [6.38, 2.876, 15.753], [2.914, 7.385, 19.993], [3.405, 6.607, 14.745], [1.073, 4.391, 18.382], [8.456, -0.098, 17.454], [6.34, 4.342, 15.301], [2.54, 1.454, 14.065], [7.378, 0.916, 17.18], [2.592, 7.257, 15.88], [7.678, 4.641, 14.633], [8.423, 7.728, 16.607], [5.296, 4.467, 14.166], [3.793, 2.195, 16.183], [9.128, 5.466, 15.112]]}, "run_times": ["melt and quench of 2 cells with the learned potential PET-MAD, 64 runs (170 atoms): 2,314 to 6,516 s each on 4 vCPUs (AMD EPYC, Intel Xeon).", "r²SCAN relaxation, 128 runs (170 atoms): 113 to 1,440 s each on 16 vCPUs (AMD EPYC, Intel Xeon).", "HSE06 single point, 3 runs (170 atoms): 576 to 967 s each on 16 vCPUs (AMD EPYC, Intel Xeon)."]}